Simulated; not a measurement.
{"formula": "Na3LiU2S6", "space_group": "C2/m", "property": "orbital make-up of the electronic states", "method": {"name": "r²SCAN, with Löwdin's projections of the states", "program": "our DFT code", "known_error": "In our tests on 61 crystals, our DFT code and VASP agreed within 0.05 eV on a centre and 1 point on a share nine times in ten, but another choice of orbitals often changes a share by 10 to 60% of itself, and typically moves a centre by 0.1 eV, or by 0.3 for an early metal's d and 0.7 for a metal's p."}, "notes": ["Our DFT code projects the states on free atoms' orbitals, made orthogonal by Löwdin's method, and our own script averages over energy, so counts and shares are approximate.", "A shell's centre is the mean energy of the middle 80% of its filled states, over all its element's atoms, and its marks are the means around their 10% and 90% points. Its count includes its share of the bonds, so a formally empty shell has one too.", "Energies are from the Fermi level, and states are counted down to −12 eV, or −17 for U 6d and S 3p. A shell may have gaps between its marks, so its centre is a mean and needn't be a level. Weight in a distant band can pull a mark far out, and the centre too.", "In reality the 5f states of U are much changed by spin–orbit coupling and by correlation, which are left out, so their figures are only a rough guide.", "Densities of states are of both spins, and are converged to about 5%, except beside narrow peaks and in dips. Those at the Fermi level are averaged over about 0.1 eV, so beside a steep edge they take in its tail.", "The rest of the states lies in shells that aren't named, such as most elements' outer s, or in no orbital, as between the atoms. Most metals' empty p shells aren't projected on, so their neighbours' counts and shares take in part of that weight.", "The d shell of U is wide enough to take in part of the neighbours' states, so its weight in the filled states and at the Fermi level can be too high.", "The remaining notes are on the crystal's structure and ground state.", "A partly filled 5f shell has several states in r²SCAN, and a calculation can end in one that is up to 0.1 eV per atom above the lowest, with another gap and another ranking of the magnetic orders.", "The ground state's moments on uranium are the spins alone, without the orbital moments that spin–orbit coupling brings. The real moments on uranium, and their order, may be quite different, or they may vanish.", "r²SCAN puts the filled 5f levels of uranium too high and the empty ones too low, which can close a gap, and then makes its magnetic order unreliable.", "The ground state's two gaps alone don't show whether spin–orbit coupling has inverted the bands.", "r²SCAN can give a metal moments that are too large, or that the real one lacks, and can choose the wrong order."], "caution": "The crystal's structure or ground state is in some doubt; see the notes after the results.", "values": {"filled_shells": {"U 6d": {"electrons_per_atom": 2.4, "centre_eV": null, "lower_mark_eV": null, "upper_mark_eV": -2.8}, "U 5f": {"electrons_per_atom": 2.9, "centre_eV": -1.24, "lower_mark_eV": -3.0, "upper_mark_eV": -0.3}, "S 3p": {"electrons_per_atom": 4.7, "centre_eV": -3.2, "lower_mark_eV": -4.4, "upper_mark_eV": -2.3}}, "states_at_the_fermi_level_per_eV_per_atom": 0.18, "mean_states_per_eV_per_atom_in_ranges_from_the_fermi_level": {"−1.5 to 0 eV": 0.22, "−0.3 to 0 eV": 0.18, "0 to 0.3 eV": 0.21, "0 to 1.5 eV": 0.79}, "shares_at_the_fermi_level_percent": {"U 5f": 81, "S 3p": 11, "U 6d": 5, "the rest": 3}, "states_at_the_fermi_level_per_eV_per_atom_of_its_element": {"U 6d": 0.056, "U 5f": 0.87, "S 3p": 0.038}}, "structure": {"cell": {"a": 6.898, "b": 11.937, "c": 6.955, "beta": 109.3}, "sites": [["Na", "2a", 0, 0, 0], ["Na", "4g", 0, 0.3387, 0], ["Li", "2d", 0, 0.5, 0.5], ["U", "4h", 0, 0.1672, 0.5], ["S", "4i", 0.2306, 0, 0.7276], ["S", "8j", 0.2488, 0.3272, 0.727]], "relaxed_in": "r²SCAN", "starting_structure": "a calculated one, made by putting other elements into a structure from the Materials Project or the Crystallography Open Database and relaxing it with the learned potential PET-OMat"}, "ground_state": {"method": "r²SCAN", "program": "our DFT code", "energy_above_hull_meV_per_atom": 3, "magnetic_order": "ferromagnetic", "kind_of_order_is_decided_in_this_method": false}, "notes_on_the_results": {"notes": ["Part of U 6d lies far down, among the s bands, which pull its lower mark down to −13.0 eV, and can pull its centre too, which comes out at −5.24 eV, so neither is given as a value.", "Within 1.5 eV of the Fermi level the density of states, per eV and atom and averaged over about 0.1 eV, is highest (2.67) at +1.40 eV. Unaveraged, it is under 0.002, as in a gap or a very light band, from about −2.09 to −0.94 eV.", "The remaining notes are on the crystal's structure and ground state.", "The magnetic order is undecided, since the lowest states are too close to rank with confidence.", "The ground state's bands, in r²SCAN, touch or overlap only slightly, and that functional can close a real gap."]}, "run_times": {"this_property": ["Our DFT code, r²SCAN single point with density of states (12 atoms, 6×6×6 k-mesh, 1,440-point k-mesh for the density of states, spin-polarised): 2.2 min on 16 vCPUs (Intel Xeon)."]}}